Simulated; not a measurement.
{"material": "Mo(110) on ZrO₂(001) (tetragonal zirconia structure)", "family": "metal films on oxides and halides", "design": {"metal": "Mo(110)", "substrate": "t-ZrO2(001)"}, "interface": "Mo(110) on ZrO₂(001) (tetragonal zirconia structure)", "metal_structure": "bcc", "model": "A clean film on a clean face, at 0 K. It is strained to a common cell with at least six of its atoms to a layer, and never to a smaller one or a multiple of that, even where the two lattices match, so it usually meets the face at many different sites. The work of adhesion is the work to part them, or twice the metal's surface energy if that is less. The contact angle follows from it by the Young–Dupré equation.", "method": "r²SCAN+rVV10 with PAW at 450 eV, in the DFT code. The learned potential PET-MAD searched for the face's reconstruction and the film's placing, and DFT relaxed the lowest that it found, with the ceramic's lower half held and the film's outer layers rigid. There is no dipole correction. Each material's crystal and surface energy, and an insulator's band edges, were calculated once beforehand, and aren't among this design's timed runs.", "check_against_measurements": {"summary": "The work of adhesion was compared with published wetting, mostly read at second hand (Harding 1970, Ogino 1973, Li 1992, Gladkikh 2015, and others). Nearly all is of liquid drops, whose works were divided by 0.78, the median ratio of the liquids' measured tensions to the calculated surface energies. On 46 pairs, changes were 0.73 J/m² off, against 0.84 for predicting none, but changes of substrate alone were no better than predicting none, and Fe, Co and Ni on silica came out about 1 J/m² too low. So the least change is supported only for a change of metal. A single contact angle, fitted to all pairs, does better, at 0.60. Pairs that reacted in the laboratory were left out, though some are allowed here, such as Ti on MgO. The angle was not scored, and the height and the barrier are unchecked. Three pairs that were found later, on Y₂O₃ and BaTiO₃, were missed by 0.4 to 0.6 J/m², and leave those figures nearly as they are. Only 16 of the listed crystals were compared, so the rest are unchecked, as are films of Sb, Bi and compounds.", "properties": {"work of adhesion": {"bar": "missed, with an error in a change of 0.73 J/m² where at most 0.45 was allowed, and 73% of signs right where 80% were needed", "least_change_taken_as_resolved": "0.8 J/m²"}}, "failed": {"a work of adhesion's change between two substrates": "an error in a change of 0.68 J/m², against a bar of 0.45 and 0.60 for predicting no change"}}, "work_of_adhesion_J_per_m2": 2.1, "work_to_part_J_per_m2": 2.1, "work_to_part_before_sides_relax_J_per_m2": 3.69, "work_to_part_by_PET_MAD_J_per_m2": 1.6, "contact_angle_degrees": 112, "metal_surface_energy_J_per_m2": 3.37, "ceramic_surface_energy_mean_of_both_faces_J_per_m2": 1.67, "first_layer_above_highest_ceramic_atom_angstrom": 1.46, "first_layer_to_nearest_ceramic_atom": {"Mo–O": {"least_angstrom": 2.01, "mean_angstrom": 2.19}, "Mo–Zr": {"least_angstrom": 2.94, "mean_angstrom": 3.08}}, "in_the_top_angstrom_of_a_cell_of_the_bare_face": "1 O and 1 Zr", "area_angstrom2": 90.4, "film_principal_strains": [0.0125, -0.0171], "angle_as_laid_between_film_shortest_in_plane_bond_and_face_shortest_repeat_degrees": 24.0, "k_mesh": [3, 2, 1], "electron_barrier_with_HSE06_edges_eV": 1.24, "ceramic_HSE06_gap_on_its_mesh_eV": 5.71, "barrier_range_over_the_middle_atoms_eV": 0.29, "barrier_definition": "The bulk's HSE06 conduction edge, lined up on the electrostatic potential at the slab's middle atoms, less the slab's r²SCAN+rVV10 Fermi level. The range is the span of those atoms' line-ups. That span is between single sites of a thin, relaxed slab, and isn't the mean's error. In 173 test designs the innermost atoms alone moved the mean by at most about 0.25 eV.", "bulk_HSE06_and_r2SCAN_edges_seconds_on_16_CPUs": 43, "structure_relaxed_by_PET_MAD": {"cell_angstrom": [[3.593, 7.187, 0.0], [-10.78, 3.593, 0.0], [0.0, 0.0, 29.165]], "elements": ["O", "O", "O", "O", "O", "O", "O", "Zr", "Zr", "Zr", "Zr", "Zr", "Zr", "Zr", "O", "O", "O", "O", "O", "O", "O", "O", "O", "O", "O", "O", "O", "O", "Zr", "Zr", "Zr", "Zr", "Zr", "Zr", "Zr", "O", "O", "O", "O", "O", "O", "O", "O", "O", "O", "O", "O", "O", "O", "Zr", "Zr", "Zr", "Zr", "Zr", "Zr", "Zr", "O", "O", "O", "O", "O", "O", "O", "O", "O", "O", "O", "O", "O", "O", "Zr", "Zr", "Zr", "Zr", "Zr", "Zr", "Zr", "O", "O", "O", "O", "O", "O", "O", "Mo", "Mo", "Mo", "Mo", "Mo", "Mo", "Mo", "Mo", "Mo", "Mo", "Mo", "Mo", "Mo", "Mo", "Mo", "Mo", "Mo", "Mo", "Mo", "Mo", "Mo", "Mo", "Mo", "Mo", "Mo", "Mo", "Mo", "Mo", "Mo", "Mo", "Mo", "Mo", "Mo", "Mo", "Mo", "Mo", "Mo", "Mo", "Mo", "Mo", "Mo", "Mo", "Mo", "Mo", "Mo", "Mo", "Mo", "Mo", "Mo", "Mo", "Mo", "Mo"], "positions_angstrom": [[-5.426, 3.592, 5.5], [-5.426, 7.185, 5.5], [-1.832, 3.592, 5.5], [-1.832, 7.185, 5.5], [-9.019, 3.592, 5.5], [1.761, 3.592, 5.5], [1.761, 7.185, 5.5], [-7.224, 3.592, 6.444], [-7.224, 7.185, 6.444], [-3.631, 3.592, 6.444], [-3.631, 7.185, 6.444], [3.556, 7.185, 6.444], [-0.037, 3.592, 6.444], [-0.037, 7.185, 6.444], [-7.218, 5.389, 7.387], [-7.218, 8.982, 7.387], [-3.624, 5.389, 7.387], [-3.624, 8.982, 7.387], [-0.031, 1.795, 7.387], [-0.031, 5.389, 7.387], [-3.624, 1.795, 7.387], [-5.412, 3.592, 8.101], [-5.412, 7.186, 8.101], [-1.818, 3.592, 8.101], [-1.818, 7.186, 8.101], [-9.006, 3.592, 8.101], [1.775, 3.592, 8.101], [1.775, 7.186, 8.101], [-5.389, 5.389, 9.085], [-5.389, 8.983, 9.085], [-1.796, 5.389, 9.085], [-1.796, 8.983, 9.085], [-8.983, 5.389, 9.085], [1.798, 5.389, 9.085], [-1.796, 1.796, 9.085], [-7.187, 5.39, 10.118], [-7.187, 8.984, 10.118], [-3.594, 5.39, 10.118], [-3.594, 8.984, 10.118], [0.0, 1.797, 10.118], [-0.0, 5.39, 10.118], [-3.594, 1.797, 10.118], [-5.381, 3.6, 10.73], [-5.391, 7.186, 10.745], [-1.796, 3.601, 10.729], [-1.789, 7.182, 10.692], [-8.992, 3.602, 10.67], [1.8, 3.59, 10.715], [1.804, 7.188, 10.749], [-7.218, 3.616, 11.672], [-7.199, 7.206, 11.705], [-3.606, 3.635, 11.716], [-3.578, 7.203, 11.692], [-7.173, 10.798, 11.712], [-0.005, 3.622, 11.698], [-0.016, 7.221, 11.688], [-7.135, 5.409, 12.759], [-7.154, 9.001, 12.793], [-3.543, 5.432, 12.816], [-3.525, 8.992, 12.678], [0.042, 1.822, 12.816], [0.07, 5.414, 12.749], [-3.523, 1.821, 12.753], [-5.262, 3.633, 13.348], [-5.308, 7.219, 13.382], [-1.71, 3.635, 13.321], [-1.761, 7.217, 13.268], [-8.923, 3.596, 13.193], [1.832, 3.614, 13.292], [1.922, 7.228, 13.383], [-5.28, 5.405, 14.342], [-5.378, 9.018, 14.283], [-1.749, 5.446, 14.31], [-1.81, 9.003, 14.247], [-8.933, 5.392, 14.212], [1.793, 5.399, 14.279], [-1.774, 1.85, 14.254], [-7.2, 5.535, 15.346], [-7.116, 8.47, 15.463], [-3.368, 4.578, 15.463], [-3.602, 9.655, 15.055], [0.681, 0.544, 15.53], [-0.018, 6.1, 15.217], [-3.586, 1.706, 15.396], [-3.232, 9.101, 16.978], [-5.118, 11.073, 17.108], [3.052, 6.449, 16.904], [1.201, 8.297, 17.07], [-0.808, 10.323, 16.916], [-2.682, 12.18, 17.138], [-4.681, 14.223, 16.867], [3.622, 9.377, 16.888], [1.758, 11.29, 17.048], [-0.218, 13.284, 16.939], [-5.68, 7.976, 17.084], [4.212, 12.423, 16.995], [-1.341, 7.203, 16.923], [-3.473, 7.603, 19.232], [-5.423, 9.542, 19.171], [2.841, 4.841, 19.168], [0.936, 6.769, 19.183], [-1.03, 8.707, 19.175], [-2.91, 10.635, 19.22], [-4.902, 12.593, 19.179], [3.429, 7.883, 19.198], [1.49, 9.811, 19.166], [-0.44, 11.754, 19.206], [-2.385, 13.694, 19.204], [3.981, 10.911, 19.19], [2.028, 12.861, 19.15], [-3.212, 9.124, 21.442], [-5.147, 11.059, 21.442], [3.146, 6.359, 21.442], [1.211, 8.294, 21.442], [-0.724, 10.229, 21.442], [-2.659, 12.164, 21.442], [-4.594, 14.099, 21.442], [3.698, 9.4, 21.442], [1.764, 11.335, 21.442], [-0.171, 13.27, 21.442], [-5.7, 8.018, 21.442], [4.251, 12.441, 21.442], [-1.277, 7.189, 21.442], [-3.489, 7.603, 23.665], [-5.424, 9.538, 23.665], [2.869, 4.839, 23.665], [0.934, 6.774, 23.665], [-1.001, 8.709, 23.665], [-2.936, 10.644, 23.665], [-4.871, 12.579, 23.665], [3.422, 7.88, 23.665], [1.487, 9.815, 23.665], [-0.448, 11.75, 23.665], [-2.383, 13.685, 23.665], [3.975, 10.92, 23.665], [2.04, 12.855, 23.665]]}, "structure_relaxed_by_DFT": {"cell_angstrom": [[3.593, 7.187, 0.0], [-10.78, 3.593, 0.0], [0.0, 0.0, 29.165]], "elements": ["O", "O", "O", "O", "O", "O", "O", "Zr", "Zr", "Zr", "Zr", "Zr", "Zr", "Zr", "O", "O", "O", "O", "O", "O", "O", "O", "O", "O", "O", "O", "O", "O", "Zr", "Zr", "Zr", "Zr", "Zr", "Zr", "Zr", "O", "O", "O", "O", "O", "O", "O", "O", "O", "O", "O", "O", "O", "O", "Zr", "Zr", "Zr", "Zr", "Zr", "Zr", "Zr", "O", "O", "O", "O", "O", "O", "O", "O", "O", "O", "O", "O", "O", "O", "Zr", "Zr", "Zr", "Zr", "Zr", "Zr", "Zr", "O", "O", "O", "O", "O", "O", "O", "Mo", "Mo", "Mo", "Mo", "Mo", "Mo", "Mo", "Mo", "Mo", "Mo", "Mo", "Mo", "Mo", "Mo", "Mo", "Mo", "Mo", "Mo", "Mo", "Mo", "Mo", "Mo", "Mo", "Mo", "Mo", "Mo", "Mo", "Mo", "Mo", "Mo", "Mo", "Mo", "Mo", "Mo", "Mo", "Mo", "Mo", "Mo", "Mo", "Mo", "Mo", "Mo", "Mo", "Mo", "Mo", "Mo", "Mo", "Mo", "Mo", "Mo", "Mo", "Mo"], "positions_angstrom": [[-5.426, 3.592, 5.5], [-5.426, 7.185, 5.5], [-1.832, 3.592, 5.5], [-1.832, 7.185, 5.5], [-9.019, 3.592, 5.5], [1.761, 3.592, 5.5], [1.761, 7.185, 5.5], [-7.224, 3.592, 6.444], [-7.224, 7.185, 6.444], [-3.631, 3.592, 6.444], [-3.631, 7.185, 6.444], [3.556, 7.185, 6.444], [-0.037, 3.592, 6.444], [-0.037, 7.185, 6.444], [-7.218, 5.389, 7.387], [-7.218, 8.982, 7.387], [-3.624, 5.389, 7.387], [-3.624, 8.982, 7.387], [-0.031, 1.795, 7.387], [-0.031, 5.389, 7.387], [-3.624, 1.795, 7.387], [-5.412, 3.592, 8.101], [-5.412, 7.186, 8.101], [-1.818, 3.592, 8.101], [-1.818, 7.186, 8.101], [-9.006, 3.592, 8.101], [1.775, 3.592, 8.101], [1.775, 7.186, 8.101], [-5.389, 5.389, 9.085], [-5.389, 8.983, 9.085], [-1.796, 5.389, 9.085], [-1.796, 8.983, 9.085], [-8.983, 5.389, 9.085], [1.798, 5.389, 9.085], [-1.796, 1.796, 9.085], [-7.187, 5.39, 10.118], [-7.187, 8.984, 10.118], [-3.594, 5.39, 10.118], [-3.594, 8.984, 10.118], [0.0, 1.797, 10.118], [0.0, 5.39, 10.118], [-3.594, 1.797, 10.118], [-5.378, 3.588, 10.697], [-5.391, 7.177, 10.709], [-1.796, 3.591, 10.692], [-1.789, 7.17, 10.665], [-8.986, 3.59, 10.65], [1.8, 3.582, 10.684], [1.802, 7.177, 10.713], [-7.204, 3.547, 11.687], [-7.193, 7.155, 11.718], [-3.596, 3.569, 11.734], [-3.579, 7.137, 11.7], [-7.17, 10.742, 11.721], [-0.004, 3.569, 11.701], [-0.014, 7.153, 11.703], [-7.139, 5.35, 12.731], [-7.16, 8.953, 12.767], [-3.568, 5.375, 12.795], [-3.548, 8.925, 12.659], [0.031, 1.781, 12.787], [0.052, 5.352, 12.727], [-3.53, 1.754, 12.734], [-5.295, 3.559, 13.296], [-5.346, 7.155, 13.34], [-1.76, 3.572, 13.28], [-1.768, 7.149, 13.236], [-8.946, 3.542, 13.177], [1.837, 3.568, 13.258], [1.911, 7.164, 13.331], [-5.325, 5.328, 14.295], [-5.38, 8.943, 14.261], [-1.756, 5.37, 14.296], [-1.816, 8.933, 14.235], [-8.954, 5.35, 14.181], [1.782, 5.355, 14.278], [-1.772, 1.77, 14.242], [-7.236, 5.524, 15.298], [-7.12, 8.474, 15.447], [-3.378, 4.55, 15.443], [-3.603, 9.628, 14.991], [0.628, 0.561, 15.487], [-0.02, 6.049, 15.161], [-3.575, 1.721, 15.351], [-3.239, 9.176, 16.914], [-5.142, 11.14, 17.084], [3.045, 6.563, 16.857], [1.18, 8.344, 17.046], [-0.798, 10.379, 16.865], [-2.674, 12.22, 17.074], [-4.694, 14.238, 16.847], [3.659, 9.512, 16.794], [1.738, 11.336, 17.028], [-0.227, 13.357, 16.863], [-5.706, 8.037, 17.06], [4.213, 12.498, 16.975], [-1.385, 7.234, 16.926], [-3.502, 7.643, 19.184], [-5.457, 9.602, 19.13], [2.817, 4.901, 19.132], [0.91, 6.813, 19.16], [-1.047, 8.765, 19.13], [-2.932, 10.674, 19.176], [-4.92, 12.652, 19.128], [3.401, 7.923, 19.145], [1.453, 9.864, 19.142], [-0.469, 11.803, 19.166], [-2.42, 13.742, 19.162], [3.952, 10.948, 19.161], [2.005, 12.918, 19.12], [-3.233, 9.169, 21.376], [-5.168, 11.104, 21.376], [3.125, 6.405, 21.376], [1.19, 8.34, 21.376], [-0.745, 10.275, 21.376], [-2.68, 12.21, 21.376], [-4.615, 14.145, 21.376], [3.678, 9.445, 21.376], [1.743, 11.38, 21.376], [-0.192, 13.315, 21.376], [-5.721, 8.063, 21.376], [4.23, 12.486, 21.376], [-1.298, 7.234, 21.376], [-3.509, 7.649, 23.599], [-5.444, 9.584, 23.599], [2.848, 4.884, 23.599], [0.913, 6.819, 23.599], [-1.022, 8.754, 23.599], [-2.956, 10.689, 23.599], [-4.892, 12.624, 23.599], [3.401, 7.925, 23.599], [1.466, 9.86, 23.599], [-0.469, 11.795, 23.599], [-2.404, 13.73, 23.599], [3.954, 10.966, 23.599], [2.019, 12.901, 23.599]]}, "run_times": ["search of a film's placings with PET-MAD (136 atoms): 239 s on 16 vCPUs (AMD EPYC).", "r²SCAN+rVV10 relaxation of a slab, 5 runs (52 to 136 atoms): 47 to 394 s each on 16 vCPUs (AMD EPYC, Intel Xeon).", "r²SCAN+rVV10 levels of a slab (136 atoms): 101 s on 16 vCPUs (Intel Xeon)."]}